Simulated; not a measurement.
{"series": "A metal's adatom takes a ligand from the terrace and desorbs (the element that it takes: F; the atoms of that element that it already has: 1; its other ligands, which are O atoms: 1; the atoms of that element on the cell's terrace: 4)", "what_changes": "the metal and its face", "about": "These values are gathered from the members' own records, and the series may have further members that aren't given here. A pair of members is compared in the methods that have both. The methods disagree on it if two put it in opposite orders, each by more than any stated margin, and it's otherwise too close to tell if one is within that margin. Signs are counted likewise. A percentage is null where the mean size is within the margin. Agreement between methods doesn't show that they're right.", "quantities": [{"quantity": "the barrier to the ligand's uptake, from the lowest earlier minimum, in eV", "methods_and_checks": ["Plane-wave PAW DFT on slabs in the DFT code, with no zero-point terms. A learned potential proposed the structures, r²SCAN+rVV10 converged them, and any other method is a single point on those. This sort of step hasn't been checked against measurements. In a related check of 14 measured bonds of H, O, Cl and I atoms to metals, r²SCAN+rVV10 overbound by a mean 12% (28% in the four with a halogen), where RPBE erred by 5%. RPBE has no dispersion term, so can put a state that dispersion binds, as it does a large adsorbed molecule, far too high. The methods' agreement is therefore also counted without it. Each member's path starts from just one arrangement. So a difference of several tenths of an eV, or as much as a barrier itself, may only reflect the side from which the ligand comes, or a missed path."], "members": [{"member": "Mo on Mo(110)", "note": "Its own record lists a doubt. It counts from a form of the surface 0.19 eV below the prepared one. Its path ends 0.29 eV above the lowest adsorbed product found.", "r²SCAN+rVV10": 0.91, "rev-vdW-DF2": 0.85, "RPBE": 0.83}, {"member": "Nb on Nb(110)", "note": "Its own record lists a doubt. The barrier counts from before a move of 1.6 Å to the path's start, whose own saddle wasn't located. Its path ends 0.16 eV above the lowest adsorbed product found. ", "r²SCAN+rVV10": 0.63, "rev-vdW-DF2": 0.55, "RPBE": 0.37}, {"member": "Ta on Ta(110)", "note": "Its own record lists a doubt. It counts from a form of the surface 0.11 eV below the prepared one. The barrier counts from before a move of 2.1 Å to the path's start, whose own saddle wasn't located. Its path ends 0.74 eV above the lowest adsorbed product found. ", "r²SCAN+rVV10": 1.03, "rev-vdW-DF2": 0.95, "RPBE": 1.03}, {"member": "W on W(110)", "note": "Its own record lists a doubt. Its path ends 0.16 eV above the lowest adsorbed product found.", "r²SCAN+rVV10": 0.73, "rev-vdW-DF2": 0.65, "RPBE": 0.5}], "agreement": {"margin": 0.03, "all methods but RPBE": {"on_each_member's_sign": {"agree": 4, "disagree": 0}, "on_each_pair's_order": {"agree": 6, "disagree": 0}}, "all methods": {"on_each_member's_sign": {"agree": 4, "disagree": 0}, "on_each_pair's_order": {"agree": 6, "disagree": 0}}, "rev-vdW-DF2 against r²SCAN+rVV10": {"on_each_member's_sign": {"agree": 4, "disagree": 0}, "on_each_pair's_order": {"agree": 6, "disagree": 0}, "mean_difference": -0.075, "mean_absolute_difference_as_percent_of_the_mean_size": 9.1, "mean_absolute_difference_in_changes_between_members_as_percent_of_their_mean_size": 4.3}, "RPBE against r²SCAN+rVV10": {"on_each_member's_sign": {"agree": 4, "disagree": 0}, "on_each_pair's_order": {"agree": 6, "disagree": 0}, "mean_difference": -0.143, "mean_absolute_difference_as_percent_of_the_mean_size": 17.3, "mean_absolute_difference_in_changes_between_members_as_percent_of_their_mean_size": 67.4}}}, {"quantity": "the reaction energy of the ligand's uptake, to the lowest adsorbed product found, in eV", "methods_and_checks": ["Plane-wave PAW DFT on slabs in the DFT code, with no zero-point terms. A learned potential proposed the structures, r²SCAN+rVV10 converged them, and any other method is a single point on those. This sort of step hasn't been checked against measurements. In a related check of 14 measured bonds of H, O, Cl and I atoms to metals, r²SCAN+rVV10 overbound by a mean 12% (28% in the four with a halogen), where RPBE erred by 5%. RPBE has no dispersion term, so can put a state that dispersion binds, as it does a large adsorbed molecule, far too high. The methods' agreement is therefore also counted without it."], "members": [{"member": "Mo on Mo(110)", "note": "Its own record lists a doubt. It counts from a form of the surface 0.19 eV below the prepared one.", "r²SCAN+rVV10": 0.62, "RPBE": 0.39}, {"member": "Nb on Nb(110)", "note": "Its own record lists a doubt.", "r²SCAN+rVV10": 0.45, "rev-vdW-DF2": 0.31}, {"member": "Ta on Ta(110)", "note": "Its own record lists a doubt. It counts from a form of the surface 0.11 eV below the prepared one.", "r²SCAN+rVV10": 0.26, "rev-vdW-DF2": 0.14, "RPBE": -0.01}, {"member": "W on W(110)", "note": "Its own record lists a doubt. r²SCAN+rVV10 chose that product, and in RPBE the path's end is lower.", "r²SCAN+rVV10": 0.38, "rev-vdW-DF2": 0.48}]}, {"quantity": "the desorption energy of the lowest adsorbed product found, in eV", "methods_and_checks": ["Plane-wave PAW DFT on slabs in the DFT code, with no zero-point terms. A learned potential proposed the structures, r²SCAN+rVV10 converged them, and any other method is a single point on those. This sort of step hasn't been checked against measurements. In a related check of 14 measured bonds of H, O, Cl and I atoms to metals, r²SCAN+rVV10 overbound by a mean 12% (28% in the four with a halogen), where RPBE erred by 5%. RPBE has no dispersion term, so can put a state that dispersion binds, as it does a large adsorbed molecule, far too high. The methods' agreement is therefore also counted without it."], "members": [{"member": "Mo on Mo(110)", "note": "Its own record lists a doubt.", "r²SCAN+rVV10": 4.73, "rev-vdW-DF2": 4.49, "RPBE": 3.1}, {"member": "Nb on Nb(110)", "note": "Its own record lists a doubt.", "r²SCAN+rVV10": 4.55, "rev-vdW-DF2": 4.1, "RPBE": 2.78}, {"member": "Ta on Ta(110)", "note": "Its own record lists a doubt.", "r²SCAN+rVV10": 5.0, "rev-vdW-DF2": 4.46, "RPBE": 3.45}, {"member": "W on W(110)", "note": "Its own record lists a doubt. r²SCAN+rVV10 chose that product, and in RPBE the path's end is lower.", "r²SCAN+rVV10": 5.28, "rev-vdW-DF2": 4.66, "RPBE": 3.46}], "agreement": {"margin": 0.03, "all methods but RPBE": {"on_each_member's_sign": {"agree": 4, "disagree": 0}, "on_each_pair's_order": {"agree": 5, "disagree": 0, "too_close_to_tell": 1}}, "all methods": {"on_each_member's_sign": {"agree": 4, "disagree": 0}, "on_each_pair's_order": {"agree": 4, "disagree": 0, "too_close_to_tell": 2}}, "rev-vdW-DF2 against r²SCAN+rVV10": {"on_each_member's_sign": {"agree": 4, "disagree": 0}, "on_each_pair's_order": {"agree": 5, "disagree": 0, "too_close_to_tell": 1}, "mean_difference": -0.463, "mean_absolute_difference_as_percent_of_the_mean_size": 9.5, "mean_absolute_difference_in_changes_between_members_as_percent_of_their_mean_size": 50.0}, "RPBE against r²SCAN+rVV10": {"on_each_member's_sign": {"agree": 4, "disagree": 0}, "on_each_pair's_order": {"agree": 5, "disagree": 0, "too_close_to_tell": 1}, "mean_difference": -1.69, "mean_absolute_difference_as_percent_of_the_mean_size": 34.6, "mean_absolute_difference_in_changes_between_members_as_percent_of_their_mean_size": 38.6}}}, {"quantity": "the reaction energy, to the product in the gas, in eV", "methods_and_checks": ["Plane-wave PAW DFT on slabs in the DFT code, with no zero-point terms. A learned potential proposed the structures, r²SCAN+rVV10 converged them, and any other method is a single point on those. This sort of step hasn't been checked against measurements. In a related check of 14 measured bonds of H, O, Cl and I atoms to metals, r²SCAN+rVV10 overbound by a mean 12% (28% in the four with a halogen), where RPBE erred by 5%. RPBE has no dispersion term, so can put a state that dispersion binds, as it does a large adsorbed molecule, far too high. The methods' agreement is therefore also counted without it."], "members": [{"member": "Mo on Mo(110)", "note": "Its own record lists a doubt. It counts from a form of the surface 0.19 eV below the prepared one.", "r²SCAN+rVV10": 5.35, "rev-vdW-DF2": 5.0, "RPBE": 3.49}, {"member": "Nb on Nb(110)", "note": "Its own record lists a doubt.", "r²SCAN+rVV10": 5.0, "rev-vdW-DF2": 4.41, "RPBE": 2.94}, {"member": "Ta on Ta(110)", "note": "Its own record lists a doubt. It counts from a form of the surface 0.11 eV below the prepared one.", "r²SCAN+rVV10": 5.25, "rev-vdW-DF2": 4.6, "RPBE": 3.45}, {"member": "W on W(110)", "note": "Its own record lists a doubt.", "r²SCAN+rVV10": 5.66, "rev-vdW-DF2": 5.14, "RPBE": 3.97}], "agreement": {"margin": 0.03, "all methods but RPBE": {"on_each_member's_sign": {"agree": 4, "disagree": 0}, "on_each_pair's_order": {"agree": 6, "disagree": 0}}, "all methods": {"on_each_member's_sign": {"agree": 4, "disagree": 0}, "on_each_pair's_order": {"agree": 6, "disagree": 0}}, "rev-vdW-DF2 against r²SCAN+rVV10": {"on_each_member's_sign": {"agree": 4, "disagree": 0}, "on_each_pair's_order": {"agree": 6, "disagree": 0}, "mean_difference": -0.528, "mean_absolute_difference_as_percent_of_the_mean_size": 9.9, "mean_absolute_difference_in_changes_between_members_as_percent_of_their_mean_size": 46.6}, "RPBE against r²SCAN+rVV10": {"on_each_member's_sign": {"agree": 4, "disagree": 0}, "on_each_pair's_order": {"agree": 6, "disagree": 0}, "mean_difference": -1.85, "mean_absolute_difference_as_percent_of_the_mean_size": 34.9, "mean_absolute_difference_in_changes_between_members_as_percent_of_their_mean_size": 56.2}}}]}